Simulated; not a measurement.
{"material": "amorphous SiO₂/largely crystalline HfO₂ with an oxide layer of 50% La and 50% Th", "family": "dipole layers between amorphous silica and largely crystalline hafnia", "design": {"dopant": "Th", "codopant": "La", "share": 50}, "added_cations_1e14_per_cm2": {"La": 3.63, "Th": 3.63}, "method": "Learned potentials made this structure. NEP89 quenched the two films, and PET-MAD relaxed them, and then, with every mass set to 25 u, melted the middle of the stack at 5000 K, held it at 3200 K for 4.5 ps, cooled it to 1400 K in 9 ps and then to 100 K, and relaxed it. r²SCAN at 500 eV (PAW, Γ point, dipole correction) then relaxed it for up to 12 steps, towards 0.12 eV/Å. Atoms tagged 0 stayed where the potentials put them, and those tagged 2 moved as one body. The undoped stacks' and crystalline oxides' values were calculated beforehand in the DFT code, with the same PAW files. A threshold shift is the vacuum step of a blank, which is the same stack with a layer of HfO₂, less this stack's.", "check_against_measurements": "This method missed its check: for six elements, differences between mean shifts were 0.32 V off, where 0.25 was allowed and predicting no change gives 0.44. That supports a large change's direction, and not its size. The other quantities are unchecked. No measured shift was compared for Th.", "limits": "There is no silicon channel, gate metal or fixed charge, and the layer was put at the interface by hand. The potentials have no explicit long-range electrostatics. PET-MAD's energies favour large dipoles more than r²SCAN's do, so it probably exaggerates differences between layers. The slab's free faces can set its gap. The melt's height is fixed by an assumed volume for each oxide, which the added thickness mostly repeats.", "note": "This is one small glass. Its step scatters from glass to glass by 0.6 to 1.2 V, depending on the layer, so only the mean of many is a prediction. A state's shares are as the DFT code divides it among the atoms, and another division would give other shares.", "zero_of_the_shifts": "The blank only adds HfO₂ to HfO₂, which should shift nothing, yet its vacuum step lies 0.26 ± 0.05 V from that of the stack with no layer, for an unknown cause. So the zero of these shifts is unsure by about that much, and those from the blank were mostly more negative than the measured ones.", "threshold_shift_of_all_cells_V": {"mean": -0.472, "standard_error": 0.069, "cells": 128, "mean_from_the_stack_with_no_layer": -0.207}, "r2SCAN": {"vacuum_step_hafnia_less_silica_eV": 0.245, "slab_gap_eV": 2.862, "highest_filled_state_shares": {"O": 0.95, "Si": 0.0, "Hf": 0.03, "Th": 0.01, "La": 0.01}, "lowest_empty_state_shares": {"O": 0.52, "Si": 0.48, "Hf": 0.0, "Th": 0.0, "La": 0.0}, "threshold_shift_V": -1.935, "largest_force_left_eV_per_angstrom": 0.129, "dopants": {"La": {"effective_coordination_number": 5.29, "oxygen_bond_angstrom": 2.431, "share_of_its_oxygens_on_Si": 0.3, "share_of_its_oxygens_on_Hf": 0.55}, "Th": {"effective_coordination_number": 6.28, "oxygen_bond_angstrom": 2.379, "share_of_its_oxygens_on_Si": 0.23, "share_of_its_oxygens_on_Hf": 0.68}}, "Si_O_Si_bridges": 42, "oxygens_on_one_Si": 11, "O_O_bonds": 0}, "structure_from_the_learned_potentials": {"cell_angstrom": [10.5, 10.5, 29.0], "elements": "O O O O O O O O O Si O O Si Si O Si Si Si O O O O O O O Si O O O O O Si O O O O O O O O O O Si Si Si O Si O O O Si O O O Si Si O O Si Si Si O Si O Si Si O O Si O Si Si O Hf O O O O O O O Hf Hf O O O Hf Hf O Hf O O O Hf Hf O Hf O O O Hf O O O O O O Hf O O O O Hf O O Hf O Hf Hf O O O O Hf O Hf O O O O O Hf O Hf Hf O Hf Hf O Hf O Hf O O O O Th Th O O O O O Th O La O Th La O La O O O La O", "tags": "1001000100101011101011011101100011011110001100100000001011101111101100002221211212211121211222111111121212112122211111221221121112222212212221221111111111111111111111", "positions_angstrom": [[1.424, 1.063, 13.532], [7.977, 2.748, 6.635], [0.426, 9.484, 7.217], [1.821, 0.375, 18.114], [2.584, 2.646, 5.508], [4.185, 0.449, 5.969], [9.515, 9.741, 5.031], [0.675, 7.764, 10.234], [2.039, 4.202, 7.534], [7.746, 1.691, 7.831], [4.527, 7.523, 12.608], [6.371, 1.012, 7.374], [2.458, 0.413, 9.018], [0.568, 9.525, 5.591], [6.654, 1.972, 13.99], [5.218, 4.981, 9.523], [1.049, 5.22, 13.048], [9.56, 9.828, 8.005], [6.348, 0.178, 10.198], [1.297, 8.131, 5.094], [9.037, 6.131, 9.726], [3.933, 0.4, 9.489], [8.597, 4.931, 5.394], [10.414, 9.468, 12.116], [7.664, 2.178, 9.361], [2.978, 0.968, 13.219], [0.085, 3.268, 6.006], [0.136, 5.663, 11.759], [5.659, 6.076, 10.606], [8.351, 9.051, 7.25], [9.152, 0.88, 7.835], [5.559, 10.349, 6.627], [3.433, 2.106, 12.131], [1.387, 5.536, 9.5], [2.138, 6.81, 7.269], [1.364, 10.349, 9.953], [9.497, 9.516, 9.565], [6.578, 2.727, 11.534], [3.819, 1.002, 14.647], [9.245, 4.48, 7.977], [2.243, 1.184, 7.66], [7.773, 6.522, 7.345], [0.114, 6.233, 10.257], [5.533, 7.525, 11.293], [9.147, 3.828, 6.469], [1.614, 5.299, 5.211], [6.502, 3.283, 13.078], [8.038, 7.598, 5.008], [1.598, 0.23, 5.258], [6.657, 4.666, 8.604], [1.607, 3.85, 6.015], [4.051, 5.562, 8.527], [10.165, 6.702, 6.374], [6.602, 9.758, 5.487], [7.284, 1.45, 10.783], [1.216, 6.734, 5.934], [3.46, 10.017, 12.578], [6.985, 8.015, 11.632], [5.208, 9.835, 9.444], [2.69, 1.112, 6.09], [3.793, 3.687, 12.01], [2.479, 4.547, 12.471], [0.217, 9.256, 10.602], [4.784, 8.516, 10.232], [4.227, 8.904, 13.465], [8.066, 5.465, 8.525], [4.355, 3.918, 10.464], [8.372, 0.862, 11.794], [8.619, 6.443, 5.972], [5.19, 9.317, 7.858], [2.451, 5.576, 8.282], [8.099, 9.102, 5.638], [5.575, 3.959, 22.175], [4.105, 7.46, 23.562], [2.81, 2.213, 23.937], [4.224, 5.864, 19.978], [5.252, 9.209, 23.988], [6.987, 5.692, 20.362], [1.824, 4.099, 18.156], [8.105, 3.961, 21.985], [6.984, 2.204, 20.352], [6.692, 5.709, 22.466], [1.441, 2.212, 22.462], [1.711, 2.25, 20.293], [8.057, 7.157, 14.936], [0.085, 6.377, 16.529], [1.442, 9.211, 22.46], [0.588, 5.688, 18.473], [0.003, 2.209, 23.989], [2.736, 0.4, 19.875], [6.666, 0.522, 18.374], [2.811, 9.214, 23.935], [2.809, 5.715, 23.936], [4.105, 0.459, 23.565], [8.463, 4.003, 19.865], [5.429, 2.334, 16.655], [3.031, 3.953, 19.833], [4.135, 9.285, 19.654], [1.919, 1.999, 16.181], [5.731, 9.3, 13.995], [5.77, 9.096, 18.447], [2.855, 7.461, 21.978], [1.732, 9.147, 20.396], [5.25, 5.709, 23.987], [1.163, 9.13, 15.992], [8.06, 5.712, 23.941], [9.436, 2.211, 19.776], [5.76, 2.372, 18.655], [0.325, 3.962, 22.176], [9.338, 9.122, 19.388], [0.326, 7.462, 22.174], [0.004, 9.211, 23.988], [9.356, 7.461, 23.568], [7.25, 7.346, 18.368], [4.127, 1.99, 19.721], [5.814, 5.693, 18.636], [6.447, 5.404, 16.485], [1.92, 7.195, 15.748], [4.104, 3.959, 23.566], [8.105, 0.461, 21.983], [6.899, 9.204, 20.283], [8.062, 2.213, 23.942], [8.107, 7.46, 21.983], [2.611, 0.062, 16.235], [1.706, 5.673, 20.281], [6.693, 2.211, 22.467], [4.387, 10.169, 17.064], [9.623, 4.274, 18.008], [3.507, 5.944, 15.782], [2.855, 0.461, 21.979], [5.577, 0.461, 22.175], [9.358, 0.46, 23.566], [0.326, 0.461, 22.171], [1.44, 5.713, 22.462], [3.009, 7.534, 19.78], [5.252, 2.21, 23.992], [6.693, 9.211, 22.465], [8.31, 0.459, 19.688], [5.579, 7.46, 22.174], [9.355, 3.96, 23.569], [8.061, 9.213, 23.94], [8.351, 7.535, 19.982], [2.853, 3.961, 21.981], [0.002, 5.711, 23.99], [4.472, 4.071, 18.306], [1.348, 6.527, 13.964], [0.188, 2.21, 17.718], [8.768, 4.934, 15.54], [4.806, 7.363, 17.836], [9.192, 0.55, 17.777], [0.142, 4.206, 13.923], [7.616, 4.306, 13.635], [1.967, 7.199, 18.074], [5.727, 7.195, 15.573], [3.442, 8.52, 14.848], [8.365, 8.924, 13.055], [9.341, 2.774, 15.799], [6.223, 0.544, 15.572], [9.289, 8.986, 16.717], [6.727, 9.01, 16.575], [9.765, 1.785, 13.724], [9.569, 5.92, 19.844], [8.603, 10.371, 14.897], [7.044, 3.954, 18.497], [3.611, 3.646, 16.044], [4.974, 3.972, 13.134]]}, "structure_after_r2SCAN": {"cell_angstrom": [10.5, 10.5, 29.0], "elements": "O O O O O O O O O Si O O Si Si O Si Si Si O O O O O O O Si O O O O O Si O O O O O O O O O O Si Si Si O Si O O O Si O O O Si Si O O Si Si Si O Si O Si Si O O Si O Si Si O Hf O O O O O O O Hf Hf O O O Hf Hf O Hf O O O Hf Hf O Hf O O O Hf O O O O O O Hf O O O O Hf O O Hf O Hf Hf O O O O Hf O Hf O O O O O Hf O Hf Hf O Hf Hf O Hf O Hf O O O O Th Th O O O O O Th O La O Th La O La O O O La O", "tags": "1001000100101011101011011101100011011110001100100000001011101111101100002221211212211121211222111111121212112122211111221221121112222212212221221111111111111111111111", "positions_angstrom": [[1.701, 0.612, 13.702], [7.977, 2.748, 6.635], [0.426, 9.484, 7.217], [1.979, 0.16, 17.85], [2.584, 2.646, 5.508], [4.185, 0.449, 5.969], [9.515, 9.741, 5.031], [0.648, 7.768, 10.343], [2.039, 4.202, 7.534], [7.746, 1.691, 7.831], [4.628, 7.385, 12.524], [6.371, 1.012, 7.374], [2.484, 0.443, 9.041], [0.568, 9.525, 5.591], [6.933, 1.877, 13.843], [5.219, 4.943, 9.511], [1.036, 5.094, 12.969], [9.56, 9.828, 8.005], [6.435, 0.19, 10.144], [1.297, 8.131, 5.094], [9.037, 6.157, 9.698], [3.963, 0.36, 9.482], [8.597, 4.931, 5.394], [10.415, 9.582, 12.116], [7.639, 2.275, 9.298], [3.167, 0.799, 13.116], [0.085, 3.268, 6.006], [0.079, 5.585, 11.714], [5.729, 6.004, 10.58], [8.351, 9.051, 7.25], [9.152, 0.88, 7.835], [5.559, 10.349, 6.627], [3.301, 1.992, 11.991], [1.379, 5.569, 9.483], [2.138, 6.81, 7.269], [1.38, 10.35, 9.945], [9.514, 9.481, 9.549], [6.502, 2.674, 11.46], [4.133, 0.934, 14.433], [9.245, 4.48, 7.977], [2.243, 1.184, 7.66], [7.773, 6.522, 7.345], [0.105, 6.235, 10.25], [5.657, 7.461, 11.24], [9.147, 3.828, 6.469], [1.614, 5.299, 5.211], [6.535, 3.194, 13.013], [8.038, 7.598, 5.008], [1.598, 0.23, 5.258], [6.657, 4.666, 8.604], [1.607, 3.85, 6.015], [4.051, 5.562, 8.527], [10.165, 6.702, 6.374], [6.602, 9.758, 5.487], [7.347, 1.501, 10.706], [1.216, 6.734, 5.934], [3.704, 9.918, 12.378], [7.121, 7.933, 11.559], [5.271, 9.828, 9.449], [2.69, 1.112, 6.09], [3.763, 3.56, 11.949], [2.463, 4.453, 12.365], [0.219, 9.294, 10.613], [4.918, 8.473, 10.198], [4.353, 8.788, 13.342], [8.066, 5.465, 8.525], [4.339, 3.872, 10.424], [8.61, 1.088, 11.55], [8.619, 6.443, 5.972], [5.19, 9.317, 7.858], [2.451, 5.576, 8.282], [8.099, 9.102, 5.638], [5.757, 3.722, 21.923], [4.287, 7.223, 23.31], [2.991, 1.976, 23.685], [4.391, 5.624, 19.774], [5.434, 8.972, 23.736], [7.155, 5.455, 20.125], [1.994, 3.898, 17.924], [8.286, 3.724, 21.733], [7.171, 1.994, 20.102], [6.873, 5.472, 22.214], [1.622, 1.976, 22.21], [1.866, 2.023, 20.03], [8.193, 6.847, 14.896], [0.162, 6.222, 16.386], [1.624, 8.974, 22.208], [0.752, 5.462, 18.264], [0.185, 1.972, 23.737], [2.887, 0.162, 19.617], [6.833, 0.315, 18.147], [2.992, 8.977, 23.683], [2.99, 5.479, 23.684], [4.287, 0.223, 23.313], [8.637, 3.765, 19.626], [5.681, 2.151, 16.442], [3.181, 3.708, 19.597], [4.288, 9.095, 19.442], [2.182, 1.883, 16.02], [5.858, 9.103, 13.893], [5.893, 8.937, 18.236], [3.037, 7.224, 21.726], [1.893, 8.902, 20.134], [5.432, 5.472, 23.736], [1.24, 8.956, 15.856], [8.241, 5.476, 23.689], [9.615, 1.974, 19.53], [5.936, 2.16, 18.438], [0.507, 3.725, 21.924], [9.488, 8.846, 19.138], [0.508, 7.225, 21.923], [0.185, 8.974, 23.736], [9.538, 7.224, 23.316], [7.459, 7.024, 18.063], [4.288, 1.734, 19.466], [5.964, 5.461, 18.431], [6.355, 5.123, 16.274], [1.999, 7.066, 15.619], [4.286, 3.722, 23.314], [8.287, 0.224, 21.731], [7.057, 8.944, 20.02], [8.243, 1.976, 23.69], [8.288, 7.223, 21.731], [2.757, -0.09, 15.945], [1.874, 5.454, 20.044], [6.874, 1.975, 22.216], [4.533, 9.996, 16.822], [9.816, 4.027, 17.772], [3.629, 5.855, 15.525], [3.036, 0.225, 21.727], [5.759, 0.225, 21.924], [9.539, 0.223, 23.314], [0.508, 0.224, 21.92], [1.622, 5.476, 22.21], [3.203, 7.305, 19.533], [5.433, 1.973, 23.74], [6.875, 8.974, 22.213], [8.5, 0.233, 19.427], [5.761, 7.223, 21.922], [9.537, 3.724, 23.317], [8.242, 8.977, 23.688], [8.48, 7.267, 19.728], [3.034, 3.725, 21.729], [0.184, 5.475, 23.738], [4.648, 3.832, 18.126], [1.33, 6.423, 13.838], [0.401, 1.971, 17.508], [8.835, 4.598, 15.448], [4.935, 7.17, 17.712], [9.372, 0.3, 17.552], [0.15, 4.042, 13.803], [7.497, 4.371, 13.52], [2.142, 6.961, 17.832], [5.78, 6.982, 15.432], [3.473, 8.475, 14.672], [8.651, 8.273, 13.093], [9.452, 2.46, 15.597], [6.463, 0.35, 15.384], [9.43, 8.653, 16.619], [6.856, 8.792, 16.392], [9.9, 1.34, 13.535], [9.729, 5.674, 19.63], [8.728, 10.018, 14.612], [7.242, 3.745, 18.234], [3.892, 3.505, 15.83], [4.918, 3.725, 13.131]]}, "run_times": ["melt and quench of 2 cells with the learned potential PET-MAD, 64 runs (166 atoms): 2,621 to 6,286 s each on 4 vCPUs (AMD EPYC, Intel Xeon).", "r²SCAN relaxation, 128 runs (166 atoms): 142 to 2,035 s each on 16 vCPUs (AMD EPYC, Intel Xeon).", "HSE06 single point, 4 runs (166 atoms): 445 to 639 s each on 16 vCPUs (AMD EPYC)."]}